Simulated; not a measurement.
{"formula": "Bi2Se2S", "space_group": "Pnma", "property": "point defect", "of": {"defect": "S on Bi's site", "site": ["Bi", "4c", 0.0131, 0.25, 0.1656]}, "method": {"name": "r²SCAN+rVV10 supercell at one k-point, searched from several starting structures in PBEsol, corrected for its size, and set against HSE06's band edges", "program": "VASP 6.6.1, with our DFT code for the band edges and the permittivity, and pydefect 0.10.1 for the correction"}, "notes": ["Charges from +1 to −1 were calculated, in a supercell of 60 atoms whose images lie 11.4 Å apart. There, at one mean-value k-point, away from Γ, VASP relaxed twelve defect structures with PBEsol, and then, with r²SCAN+rVV10, the best at each charge that the defect held. A relaxation stops, often at its first step in the second functional, once it is predicted to gain under 4 meV more in the first or 8 meV in the second, and that gain is counted. One that runs out of steps may have up to 50 meV left. The size correction (after Kumagai and Oba) uses a static permittivity of 21 to 110 by axis. Of two sites it is on the one that is lowest at a charge of +1, by 0.00 eV in PBEsol. Its other charges were started only there, and on another site its levels may differ.", "Only the nearest neighbours are listed, so longer bonds may be left out.", "The remaining notes are on the crystal's structure and ground state.", "Without spin–orbit coupling, the gap in r²SCAN+rVV10 of a compound of Pb, Bi or Po can be far wider than the real one, as it is in PbTe and Bi₂Te₃.", "With spin–orbit coupling a gap in r²SCAN+rVV10 is usually too narrow, so it needn't be nearer the real one than the gap without."], "caution": "The crystal's structure or ground state is in some doubt; see the notes after the results.", "values": {"host_band_gap_eV": 1.54, "stable_charges": [1, -1], "transition_levels": [{"charges": "+1/-1", "above_valence_band_eV": 0.54, "below_conduction_band_eV": 1.0}], "formation_energy_with_fermi_level_at_valence_band_top_eV": {"+1": 0.48, "0": 1.48, "-1": 1.56}, "formation_energy_with_fermi_level_in_mid_gap_eV": 0.79, "growth_for_these_energies": {"favours_the_defect": "most", "chemical_potentials_from_elements_at_0_K_eV": {"S": -0.03, "Bi": -1.1}, "in_equilibrium_with": ["the phases into which the crystal would decompose, in its place", "elemental Se", "solid Bi₂S₃ from the Materials Project", "solid Bi₂Se₃ from the Materials Project"]}, "opposite_growth": {"chemical_potentials_from_elements_at_0_K_eV": {"S": -0.76, "Bi": 0.0}, "in_equilibrium_with": ["the phases into which the crystal would decompose, in its place", "elemental Bi", "solid Bi₂S₃ from the Materials Project"], "adds_to_formation_energy_eV": 1.83}, "capture_of_a_carrier": {"charge_before": 0, "captures": "hole", "zero_phonon_line_eV": 1.0, "relaxation_energy_eV": 0.73, "mean_phonon_energy_meV": null, "huang_rhys_factor": null, "classical_barrier_to_nonradiative_capture_eV": null, "emission_peak_if_radiative_eV": null, "emission_width_at_300_K_eV": null}}, "structure": {"cell": {"a": 11.651, "b": 4.084, "c": 11.366}, "sites": [["Bi", "4c", 0.0131, 0.25, 0.1656], ["Bi", "4c", 0.3387, 0.25, 0.9627], ["Se", "4c", 0.0526, 0.25, 0.6337], ["Se", "4c", 0.2217, 0.25, 0.2994], ["S", "4c", 0.3815, 0.25, 0.5546]], "relaxed_in": "r²SCAN+rVV10", "starting_structure": "a calculated one from the Materials Project"}, "ground_state": {"method": "r²SCAN+rVV10", "program": "our DFT code", "energy_above_hull_meV_per_atom": 9, "magnetic_order": "none"}, "notes_on_the_results": {"notes": ["Aligned by the mean electrostatic potential, HSE06's valence-band top lies 0.21 eV below r²SCAN+rVV10's, and its conduction-band bottom 0.07 eV above r²SCAN+rVV10's, whose gap is 1.26 eV with the supercell's settings. These values leave out spin–orbit coupling, which narrows the ground state's gap by 0.47 eV. Unless it is said below, a deep level stays put while those edges move, so its depth changes by that edge's shift.", "The level (+1/−1) takes more than one electron at once (negative U), and there the charge 0 lies 0.46 eV higher.", "At a charge of +1, it has 2 S at 2.06 Å and 1 Se at 2.32 Å, where Bi had 3 S at 2.70 to 2.93 Å and 4 Se at 2.87 to 3.42 Å (of which 3 Se are now 3.45 to 4.07 Å away and 1 S is now 3.43 Å away), and lies 0.7 Å off the site. At a charge of −1, it has 2 S at 2.05 to 2.10 Å and 2 Se at 3.24 to 3.34 Å, where Bi had 3 S at 2.70 to 2.93 Å and 4 Se at 2.87 to 3.42 Å (of which 2 Se are now 3.83 to 4.05 Å away and 1 S is now 3.55 Å away), and lies 1.1 Å off the site.", "These energies put the crystal 8 meV per atom above its competing phases of other formulas, which is within the functional's error, so it is taken as level with them, which narrows the chemical potentials' range or fixes them.", "At a charge of 0 the defect can capture a hole from the valence-band top, which frees 1.00 eV. The atoms then rearrange, by 18.0 amu^½ Å in mass-weighted distance, and give 0.73 eV to phonons, so the emission peaks at 0.27 eV. Of that relaxation, 0.07 eV is the correction for the cell's size, mostly for the ions' polarisation beyond it. The motion and its forces are only those within the cell. An atom moves by 1.5 Å or more, so that distance is too long if a like site lies nearer. By the forces that set off that motion, the phonons' mean energy is 5 meV, and so the Huang–Rhys factor is 160. That makes the band 0.14 eV wide at half its height in the cold, and 0.46 eV at 300 K. The two states' parabolas cross 0.02 eV up, which is the classical barrier to capture without light. Any error in HSE06's gap passes into these energies. This capture is at the level (+1/0), 1.00 eV above the valence-band top and 0.54 eV below the conduction-band bottom. That isn't among the levels above, since the state at a charge of 0 misses being stable by 0.46 eV where it comes nearest. In that state, with one unpaired electron and 40% of the atoms' spin on two S, it has 2 S at 2.01 to 2.08 Å and 1 Se at 3.20 Å, where Bi had 3 S at 2.70 to 2.93 Å and 4 Se at 2.87 to 3.42 Å (of which 3 Se are now 3.42 to 3.95 Å away and 1 S is now 3.35 Å away), and lies 1.0 Å off the site. One pair of parabolas doesn't describe so long a move, so the phonons' energy, the Huang–Rhys factor and the barrier can't be trusted. By these energies so much of what the capture frees goes to phonons that it would hardly give light, so its peak and width are only for information. In our tests in GaN, this method's emission peaks were 0.15 to 0.9 eV too low.", "The remaining notes are on the crystal's structure and ground state.", "The crystal lies 9 meV per atom above another structure of this formula, one built by analogy with a form of Bi₂Te₂S, in space group R-3m.", "The ground state's band edges weren't searched for again with spin–orbit coupling, so its gap with that may be too wide."], "on_the_method": {"known_error": "This sort of defect wasn't checked systematically, but donors' levels deeper than 0.1 eV were 0.4 eV from measured ones on average, and anion vacancies' 0.6 eV; formation energies were 0.5 eV off for Schottky and Frenkel pairs, nearly all in halides, and a like calculation of neutral oxygen vacancies was 0.8 eV off."}}, "run_times": {"this_property": ["Our DFT code, r²SCAN single point, 2 runs (20 atoms): 18 s (20 k-points) and 24 s (84 k-points) on 4 vCPUs.", "Our DFT code, r²SCAN single point with band energies, 3 runs (20 atoms, 20 k-points): from 26 s (bands at 24 k-points) to 33 s (bands at 18 k-points) on 4 vCPUs (Intel Xeon), summing to 91 s.", "Our DFT code, HSE06 single point with band energies (20 atoms, 32 k-points, bands at 4 k-points): 3.4 min on 32 vCPUs (AMD EPYC).", "Our DFT code, r²SCAN single point with band energies (20 atoms, 63 k-points, bands at 4 k-points): 36 s on 4 vCPUs (AMD EPYC).", "Our DFT code, r²SCAN DFPT Γ-point phonons, permittivity and Born charges with their ground state (20 atoms, 40 k-points, further k-points of its own for the field's response): 3.8 min on 16 vCPUs (AMD EPYC).", "pydefect, finite-size charge corrections, 13 runs: 3 to 4 s each on 4 vCPUs (AMD EPYC), summing to 47 s.", "Its runs, timed or not, include those on the perfect crystal, and any on an element, but not those behind its hull of competing phases."]}}